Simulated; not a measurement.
{"formula": "MgCoFeO4", "space_group": "P4_122", "property": "magnetic ground state among collinear orders", "method": {"name": "r²SCAN+U (U = 2.3 eV on Co and 2.5 eV on Fe)", "program": "dft", "known_error": "On oxides and halides with a U in our tests, it told rightly whether a magnet has a net moment or is an antiferromagnet in 158 of 184, missed measured ordered moments by 0.3 μB on average, and gave an order to 10 of 11 that really have none. Its competing phases and elements may have used any of our builds. Put on one zero, their energies agreed within 0.13 meV per atom in nine of ten, but about one magnetic run in fifty ended in another state."}, "notes": ["The moments are spins alone, and a site's is that within a sphere whose radius is about 0.4 of its atom's shortest bond.", "A label such as O1 counts that element's sites, in the structure's order.", "In our tests on oxides, the gap in r²SCAN with a U missed measured ones by 0.5 eV on average, and was about as often too wide as too narrow."], "caution": "Some of these results are doubtful; see the notes after them.", "values": {"magnetic_order": "antiferromagnetic", "kind_of_order_is_decided_in_this_method": true, "net_moment_μB_per_formula_unit": 0.0, "site_moments_μB": {"Co": [0.05, -0.05, 0.0], "Fe": [3.78, -3.78], "O1": [0.15, -0.15], "O2": [0.12, -0.12]}, "list_of_orders": [{"order": "the ground state's order (spins opposed in half of the Fe–Fe pairs at 3.53 Å, all at 3.57 Å, all at 5.77 Å, half at 5.80 Å and 1/3 at 5.82 Å)", "energy_meV_per_magnetic_atom": -31}, {"order": "spins opposed in half of the Fe–Fe pairs at 3.53 Å, half at 3.57 Å, all at 5.77 Å, none at 5.80 Å and all at 5.82 Å", "energy_meV_per_magnetic_atom": -28}, {"order": "spins opposed in all of the Fe–Fe pairs at 3.53 Å, none at 3.57 Å, none at 5.77 Å, all at 5.80 Å and 2/3 at 5.82 Å", "energy_meV_per_magnetic_atom": -28}, {"order": "spins opposed in half of the Fe–Fe pairs at 3.53 Å, half at 3.57 Å, all at 5.77 Å, all at 5.80 Å and 1/3 at 5.82 Å", "energy_meV_per_magnetic_atom": -25}, {"order": "parallel spins", "energy_meV_per_magnetic_atom": 0}]}, "structure": {"cell": {"a": 5.817, "c": 8.189}, "sites": [["Mg", "4a", 0, 0.2524, 0], ["Co", "4b", 0.5, 0.253, 0], ["Fe", "4c", 0.2524, 0.2524, 0.375], ["O", "8d", 0.0207, 0.2636, 0.7494], ["O", "8d", 0.2635, 0.4855, 0.9847]], "relaxed_in": "r²SCAN+U (U = 2.3 eV on Co and 2.5 eV on Fe)", "starting_structure": "a calculated one from the Open Quantum Materials Database"}, "ground_state": {"method": "r²SCAN+U", "program": "dft", "energy_above_hull_meV_per_atom": 20}, "notes_on_the_results": {"notes": ["By their coarse meshes of k-points, the list's energies can be several meV off.", "Spins are opposed in half of the Fe–Fe pairs at 3.53 Å and in all at 3.58 Å. The spins form (210) layers 1.3 Å apart, two up and two down.", "This is the lowest state found from 17 collinear starts. The list's distances and energies, per Fe, are from rougher runs with fewer k-points, on the structure relaxed from parallel spins. With the two compared states relaxed and with the full k-points, this state lies 33 meV per Fe below parallel spins. The list leaves out further states."]}}